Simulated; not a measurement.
{"formula": "K4Mg3VF12", "space_group": "Im-3m", "property": "band gap", "method": {"name": "HSE06, without phonons or spin–orbit coupling", "program": "dft", "known_error": "In our tests on 44 magnetic insulators of 3d metals, HSE06 missed the measured gap, mostly an edge of absorption, by 0.7 eV on average, and was usually too wide."}, "notes": ["Whether the gap is direct is left open, since the calculated cell is nearly 4 copies of a smaller one, whose bands it folds together.", "Excitations within a partly filled d shell can absorb light far below this gap.", "The remaining notes are on the crystal's structure and ground state.", "r²SCAN+U can choose the wrong magnetic order, or give one to a crystal that really has none."], "caution": "The crystal's structure or ground state is in some doubt; see the notes after the results.", "values": {"band_gap_eV": 4.16, "gap_type": null, "least_direct_gap_eV": null, "sizes_of_the_largest_moments_within_atomic_spheres_μB": {"V": 2.26}}, "structure": {"cell": {"a": 8.038}, "sites": [["K", "8c", 0.25, 0.25, 0.25], ["Mg", "6b", 0, 0.5, 0.5], ["V", "2a", 0, 0, 0], ["F", "12d", 0.25, 0, 0.5], ["F", "12e", 0.2567, 0, 0]], "relaxed_in": "r²SCAN+U (U = 1 eV on V)", "starting_structure": "a calculated one from the Alexandria database"}, "ground_state": {"method": "r²SCAN+U", "program": "dft", "energy_above_hull_meV_per_atom": 2, "band_gap_eV": 3.26, "magnetic_order": "ferromagnetic", "kind_of_order_is_decided_in_this_method": false}, "notes_on_the_results": {"notes": ["The remaining notes are on the crystal's structure and ground state.", "The magnetic order is undecided, since the lowest states are too close to rank with confidence.", "The gap depends on the order: in r²SCAN+U and on the same k-points, another state, with opposed spins and no net moment, has a gap that is 0.08 eV wider."]}, "run_times": {"this_property": ["HSE06 single point with band energies (20 atoms, 3×3×3 k-mesh, bands at 3 k-points, spin-polarised): 34 s on 16 vCPUs (Intel Xeon)."]}}